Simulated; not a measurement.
{"film": "amorphous In–Zn oxide (In:Zn = 1:3)", "defect": "one added H", "series": "Added H atoms in amorphous In–Zn oxide (In:Zn = 1:3), from site to site", "method": "Plane-wave PAW DFT in our DFT code, at the one k-point (¼, ¼, ¼) and at the film's own fixed lattice. r²SCAN found the structures, with the middle of a smooth cutoff at 330 eV in the searches and then at 540 eV. HSE06, DD-PBE0 and HISS are single points at those structures, at 510 eV. DD-PBE0 has 1/ε∞ = 0.252 of exact exchange, by the film's calculated ε∞, and HISS is a double range-separated hybrid. An even number of electrons was relaxed without spin, and then tested for a lower magnetic state in r²SCAN, but in the hybrids only at saddles with a narrow gap. \"HSE06, relaxed\" is no single point, but has each structure converged again in HSE06. At each charge DFT relaxed starting structures about the site, and for a full shell that stayed there a learned potential proposed more. The lowest form at the site was taken, which needn't be the lowest in the cell. Where hops were searched, it then settled, step by step, into any lower minimum that it reaches with its electrons kept, either over less than 0.2 eV or, if that minimum is no hop away, by a way no higher than its lowest hop. Values are for the settled form unless they say otherwise. H was searched throughout one sphere, of radius 3.5 Å about an O, so its forms lie at different places. At +1 it's a hydroxyl. At −1 it was searched as H⁻ on metal, and separately as a hydroxyl beside two electrons that metals trap within 4.2 Å of the H, and a level takes the lower of those in each method unless it says otherwise. That second search mostly began by drawing two metals together as the O between them made way. It had no learned potential, hops or settling, so how fast its form arises is unknown, and charge 0 wasn't started from it. A hop moves an O or H by over 1.5 Å to another site, or changes what an H is bonded to. It keeps any trapped electrons at every minimum and saddle on its way, and in r²SCAN has a barrier back of at least 0.15 eV. Its barrier is r²SCAN's highest saddle over the start, with no zero-point energy or correction for images. Where it has several, those within 0.1 eV of that one were tested too, and some lower ones, as where its prefactor is large. Its rate adds the waiting time over any of them that lengthens the wait by a quarter or more in some method. An untested one may still be the slowest. A rate is along that one way, and counts no time in any minimum but the start. A hop's end may fall further. A single hop may be undone, so these aren't the activation energies of diffusion. Climbing-image nudged elastic bands (NEBs) ran towards the likeliest neighbouring minima. A saddle was sought at each hump, and any that converged was relaxed down both sides, until saddles, or NEBs with no hump, joined the two ends, or a few rounds had run. The lowest hops found are given, with each sort of end in turn. Rates are from harmonic transition-state theory with quantum modes and no thermal expansion, times Skodje and Truhlar's tunnelling factor for a parabolic barrier. A prefactor is one saddle's rate divided by exp(−barrier/kT), so it includes the zero-point energy, which the barrier leaves out. Every method's rate has r²SCAN's prefactor, in which any other mode within 15 cm⁻¹ of zero counts as 15. The modes are the whole cell's, at the lower cutoff. Structures and charges are r²SCAN's. In, Ga and Zn count as bonded to O within 2.65, 2.35 and 2.5 Å, and to H within 2.45, 2.2 and 2.25. A bond to O is broken or made if it passes that by 0.15 Å on both sides. Coordinates are in Å from the O, the vacant site, the H or the middle of two H.", "film's_making": "The film is modelled by 7 cubic, periodic and stoichiometric cells of 153 atoms, with no surface and no hydrogen of their own. A learned potential cooled each from a melt, at 30 K/ps from 1,900 to 700 K, at no pressure. Most compositions were cooled more slowly, but those like this one then tend to crystallise. 3 more of this film's cells were dropped for beginning to crystallise. r²SCAN relaxed the cells to zero pressure, though a cube keeps a shear stress of about 1 GPa, and aged them: it put a vacancy (neutral, and +2) or a proton at each O, or a hydride beside each metal atom, relaxed, undid that and relaxed again, and kept any form that was over 0.04 eV lower with no O–O or metal–metal bond. A wider search can still find lower ones. A sputtered or ALD film isn't made so, and its structure may differ.", "known_errors": "At 34 sites r²SCAN's search was repeated with twice the effort and another seed. Of their 50 lowest barriers, 37 stayed within 0.05 eV. The rest moved by a median of 24%, and three several-fold, mostly as the defect began in another form. At the full cutoff and with opposite finite differences, 12 hops' r²SCAN prefactors moved by 0.08 of a decade (root mean square; 20%), but the harmonic approximation itself wasn't tested. Converged again in cells eight times as large, in r²SCAN at the lower cutoff, 61 barriers moved by 0.10 eV (root mean square; 12% of their mean), and most where the defect rearranges the film widely. Nine more had saddles whose filled level lay over r²SCAN's conduction edge or within 0.3 eV of it, and at least four of those ionised. Even with their electrons kept at the defect, the nine fell by 25% on average (17% in HSE06 at those structures), and two by over 75%. At the same structures, 31 r²SCAN barriers differed in VASP by 0.05 eV (root mean square; 6%). Against the RPA at the same structures, 36 barriers of defects with H were on average 12% lower in r²SCAN, and 7 to 8% in HSE06 and DD-PBE0, while HISS's scattered by 12%. For 24 of bare vacancies, the root mean square difference was 5% in HSE06 and DD-PBE0, 10% in r²SCAN and 14% in HISS. ", "lab_check": "We found no measurement of single hops in a film, or of H⁻'s, so only H⁺'s long-range diffusion was tested. For H⁺ in crystalline In₂O₃, HSE06's diffusivity at 450 °C was 6 times the measured one, within our bar of 30 times, but its activation energy was 44% (0.21 eV) too high, which misses our bar of 25%. In amorphous InGaZnO₄, HSE06's diffusivity (a geometric mean of eight cells) was off from four measured ones by a factor of 12 (from the logarithms' root mean square), within the bar of 30, being about 12 times too low at 100 °C and 19 times too high at 400. Its activation energy was 54% (0.44 eV) over the slope through those four, which misses the bar of 25%, and the other methods' were 46 to 68% over. The search was widened after the first comparison, in which HSE06 had a factor of 14 and 61%. The four are from one study, by way of a later paper's figure, of films rich in H whose ratio we took to be 1:1:1, and don't lie on one line: deuterium's slope up to 200 °C is 0.89 eV, and H's from 300 °C is 1.29. In crystalline ZnO, where we set no bar as measured slopes disagree, HSE06's diffusivity at 300 °C was about 85 times two measured ones, which traps may lower. Models of films' anneals and transistors' drift that were built on like calculations have missed their tests against measurements.", "cell": {"atoms": "In18 Zn54 O81", "side_Å": 12.42, "film's_density_g/cm³": 6.03}, "site": "cell 7, site 93, an O that was chosen at random, apart from its cell's others", "charges": [{"charge": "+1", "start": {"hydrogen_is": "a hydroxyl", "hydrogen": [{"nearest_O_Å": 1.006, "next_O_Å": 1.64, "between_those_O_Å": 2.61, "nearest_O's_metals": "Zn at 2.03 Å (4 O), Zn at 2.07 Å (4 O), In at 2.32 Å (6 O)", "Bader_charge_e": 0.61}]}, "search": "34 relaxations at neighbouring places, 60 NEBs and 69 saddles, after pooling with another search in this cell", "hops": [{"hop": "the proton moves to another O", "saddles_on_the_way": 3, "H_moves_Å": [1.53], "film's_change": {"furthest_move": "O by 0.88 Å", "move_over_0.5_Å": "3 O and 2 Zn", "bonds_broken": "1 In–O and 3 Zn–O", "bonds_made": "2 Zn–O"}, "saddle": {"its_unstable_mode_moves_most": "H", "hydrogen": [{"nearest_O_Å": 1.223, "next_O_Å": 1.25, "between_those_O_Å": 2.45, "nearest_O's_metals": "Zn at 2.05 Å (4 O), In at 2.16 Å (5 O), In at 2.25 Å (5 O)", "Bader_charge_e": 0.6}], "atoms_within_3.5_Å_of_the_moving_H_xyz": "H 0.00 0.00 0.00; O -0.03 -0.41 -1.15; O 0.07 0.66 1.06; Zn 1.51 1.59 0.08; Zn -1.47 -1.68 0.76; O -2.46 -0.05 0.24; In -1.26 1.23 -1.83; Zn 0.77 -0.61 2.36; O 0.41 -2.21 1.24; Zn -1.76 1.25 1.55; O 2.83 0.24 -0.44; O 0.18 2.69 -1.05; In 2.01 -0.83 -1.99; Zn -1.21 -1.83 -2.04", "imaginary_wavenumber_cm⁻¹": 993}, "end": {"hydrogen_is": "a hydroxyl", "hydrogen": [{"nearest_O_Å": 1.004, "next_O_Å": 1.72, "between_those_O_Å": 2.69, "nearest_O's_metals": "Zn at 1.99 Å (4 O), Zn at 2.04 Å (4 O), Zn at 2.04 Å (4 O)", "Bader_charge_e": 0.6}]}, "end_over_the_start_eV": {"r²SCAN": 0.67, "HSE06": 0.69, "DD-PBE0": 0.69, "HISS": 0.75, "HSE06, relaxed": 0.69}, "barrier_eV": {"r²SCAN": 0.83, "HSE06": 0.88, "DD-PBE0": 0.89, "HISS": 0.98, "HSE06, relaxed": 0.88}, "barrier's_range_across_methods": {"eV": 0.15, "percent_of_their_mean": 16}, "zero-point_change_eV": -0.13, "rates": {"100 °C": {"prefactor_THz": 530.0, "log10_of_the_rate_per_second": {"r²SCAN": 3.5, "HSE06": 2.8, "DD-PBE0": 2.7, "HISS": 1.5, "HSE06, relaxed": 2.9}, "range_in_decades": 2.0, "H's_rate_over_D's": 2.5}, "250 °C": {"prefactor_THz": 200.0, "log10_of_the_rate_per_second": {"r²SCAN": 6.3, "HSE06": 5.8, "DD-PBE0": 5.8, "HISS": 4.9, "HSE06, relaxed": 5.9}, "range_in_decades": 1.4, "H's_rate_over_D's": 2.1}, "400 °C": {"prefactor_THz": 130.0, "log10_of_the_rate_per_second": {"r²SCAN": 7.9, "HSE06": 7.5, "DD-PBE0": 7.5, "HISS": 6.8, "HSE06, relaxed": 7.5}, "range_in_decades": 1.1, "H's_rate_over_D's": 1.9}}}, {"hop": "the proton moves to another O", "saddles_on_the_way": 4, "at_the_highest": "a rearrangement on the way", "H_moves_Å": [2.99], "film's_change": {"furthest_move": "Zn by 1.16 Å", "move_over_0.5_Å": "3 Zn and 2 O", "bonds_broken": "1 In–O and 3 Zn–O", "bonds_made": "3 Zn–O"}, "saddle": {"its_unstable_mode_moves_most": "Zn", "hydrogen": [{"nearest_O_Å": 0.996, "next_O_Å": 1.74, "between_those_O_Å": 2.73, "nearest_O's_metals": "Zn at 1.93 Å (4 O), Zn at 2.10 Å (5 O), In at 2.17 Å (5 O)", "Bader_charge_e": 0.6}], "moving_O's_metals": "Zn at 1.92 Å (4 O), Zn at 2.06 Å (4 O), Zn at 2.09 Å (5 O), Zn at 2.30 Å (5 O), Zn at 2.49 Å (4 O)", "atoms_within_3.5_Å_of_the_moving_O_xyz": "O 0.00 0.00 0.00; Zn 0.67 1.15 -1.38; Zn 1.20 1.07 1.28; Zn -1.66 -0.81 -0.98; Zn -1.69 0.96 1.24; Zn 0.77 -2.34 0.40; O -0.43 -2.50 -1.11; O -2.59 -0.75 0.77; O -0.20 2.10 2.00; O 2.19 2.07 -0.21; O 2.20 0.36 -2.37; H -1.06 -3.14 -0.69; O -2.69 0.63 -2.02; O -0.20 -2.78 1.99; Zn 3.02 -1.03 -1.38; O 2.79 0.26 2.10", "imaginary_wavenumber_cm⁻¹": 97}, "end": {"hydrogen_is": "a hydroxyl", "hydrogen": [{"nearest_O_Å": 0.972, "next_O_Å": 2.05, "between_those_O_Å": 2.71, "nearest_O's_metals": "Zn at 2.08 Å (4 O), In at 2.32 Å (6 O), In at 2.34 Å (6 O)", "Bader_charge_e": 0.57}]}, "end_over_the_start_eV": {"r²SCAN": 0.25, "HSE06": 0.32, "DD-PBE0": 0.32, "HISS": 0.43, "HSE06, relaxed": 0.29}, "barrier_eV": {"r²SCAN": 0.83, "HSE06": 0.92, "DD-PBE0": 0.93, "HISS": 1.09, "HSE06, relaxed": 0.92}, "barrier's_range_across_methods": {"eV": 0.25, "percent_of_their_mean": 27}, "zero-point_change_eV": -0.06, "rates": {"100 °C": {"prefactor_THz": 230.0, "log10_of_the_rate_per_second": {"r²SCAN": 3.1, "HSE06": 1.9, "DD-PBE0": 1.9, "HISS": -0.3, "HSE06, relaxed": 1.9}, "range_in_decades": 3.4, "H's_rate_over_D's": 0.9}, "250 °C": {"prefactor_THz": 210.0, "log10_of_the_rate_per_second": {"r²SCAN": 6.3, "HSE06": 5.4, "DD-PBE0": 5.4, "HISS": 3.8, "HSE06, relaxed": 5.4}, "range_in_decades": 2.4, "H's_rate_over_D's": 0.9}, "400 °C": {"prefactor_THz": 200.0, "log10_of_the_rate_per_second": {"r²SCAN": 8.1, "HSE06": 7.4, "DD-PBE0": 7.4, "HISS": 6.2, "HSE06, relaxed": 7.4}, "range_in_decades": 1.9, "H's_rate_over_D's": 0.9}}}, {"hop": "the proton moves to another O", "saddles_on_the_way": 6, "at_the_highest": "a rearrangement on the way", "H_moves_Å": [4.12], "film's_change": {"furthest_move": "Zn by 0.68 Å", "move_over_0.5_Å": "2 Zn and 2 O", "bonds_broken": "2 In–O and 3 Zn–O", "bonds_made": "5 Zn–O"}, "saddle": {"its_unstable_mode_moves_most": "Zn", "hydrogen": [{"nearest_O_Å": 0.983, "next_O_Å": 1.83, "between_those_O_Å": 2.69, "nearest_O's_metals": "In at 2.17 Å (6 O), In at 2.33 Å (5 O), Zn at 2.46 Å (5 O)", "Bader_charge_e": 0.55}], "atoms_within_3.5_Å_of_the_moving_H_xyz": "H 0.00 0.00 0.00; O -0.17 0.02 0.97; O 1.25 0.26 -1.30; In 2.10 -0.33 0.51; Zn -1.89 -1.47 0.04; In -1.46 1.75 0.76; O -2.28 0.24 -0.75; In -0.81 0.83 -2.28; O -0.46 -2.89 -0.46; O -0.79 2.82 -1.05; O 2.07 -2.39 1.01; O 2.61 0.74 2.15", "imaginary_wavenumber_cm⁻¹": 91}, "end": {"hydrogen_is": "a hydroxyl", "hydrogen": [{"nearest_O_Å": 0.982, "next_O_Å": 1.9, "between_those_O_Å": 2.78, "nearest_O's_metals": "In at 2.15 Å (5 O), In at 2.40 Å (6 O), In at 2.57 Å (6 O)", "Bader_charge_e": 0.57}]}, "end_over_the_start_eV": {"r²SCAN": 0.14, "HSE06": 0.15, "DD-PBE0": 0.16, "HISS": 0.2, "HSE06, relaxed": 0.15}, "barrier_eV": {"r²SCAN": 0.84, "HSE06": 0.92, "DD-PBE0": 0.93, "HISS": 1.1, "HSE06, relaxed": 0.92}, "barrier's_range_across_methods": {"eV": 0.26, "percent_of_their_mean": 28}, "zero-point_change_eV": -0.08, "other_saddles_that_slow_it": [{"over_r²SCAN's_highest_eV": {"r²SCAN": -0.01, "HSE06": -0.05, "DD-PBE0": -0.04, "HISS": -0.1}, "imaginary_wavenumber_cm⁻¹": 868, "zero-point_change_eV": -0.16, "prefactor_THz": {"100 °C": 3200.0, "250 °C": 1200.0, "400 °C": 730.0}}], "rates": {"100 °C": {"prefactor_THz": 670.0, "log10_of_the_rate_per_second": {"r²SCAN": 3.4, "HSE06": 2.3, "DD-PBE0": 2.2, "HISS": -0.1, "HSE06, relaxed": 2.4}, "range_in_decades": 3.5, "H's_rate_over_D's": 1.2}, "250 °C": {"prefactor_THz": 570.0, "log10_of_the_rate_per_second": {"r²SCAN": 6.5, "HSE06": 5.8, "DD-PBE0": 5.7, "HISS": 4.1, "HSE06, relaxed": 5.8}, "range_in_decades": 2.4, "H's_rate_over_D's": 1.3}, "400 °C": {"prefactor_THz": 550.0, "log10_of_the_rate_per_second": {"r²SCAN": 8.2, "HSE06": 7.7, "DD-PBE0": 7.6, "HISS": 6.4, "HSE06, relaxed": 7.7}, "range_in_decades": 1.8, "H's_rate_over_D's": 1.3}}, "notes": ["Its rates, and H's over D's (in r²SCAN), count the other saddle given too, while the barrier and the prefactor beside them are those of r²SCAN's highest alone. A height over it is from single points at both saddles, as the search left them, with spin tested only at a narrow gap. Relaxed HSE06 takes HSE06's."]}]}, {"charge": "−1", "start": {"hydrogen_is": "H on metal", "hydrogen": [{"nearest_O_Å": 2.545, "its_metals": "Zn at 1.58 Å (3 O), In at 1.95 Å (5 O)", "Bader_charge_e": -0.44}]}, "search": "22 relaxations at neighbouring places, 14 NEBs and 21 saddles, after pooling with another search in this cell", "ionising": "It can give electrons to the conduction band, as it becomes a hydroxyl. In r²SCAN the lowest such way found has its top 1.11 eV over the start. That is only an upper bound, and has no rate, since the band lies well over its true edge at this k-point.", "hops": [{"hop": "H moves among the metals", "saddles_on_the_way": 1, "H_moves_Å": [3.24], "film's_change": {"furthest_move": "O by 2.03 Å", "move_over_0.5_Å": "3 O and 1 Zn", "bonds_broken": "1 In–O and 2 Zn–O", "bonds_made": "1 Zn–O"}, "saddle": {"its_unstable_mode_moves_most": "O", "hydrogen": [{"nearest_O_Å": 2.274, "its_metals": "Zn at 1.70 Å (3 O), Zn at 1.83 Å (3 O), Zn at 2.05 Å (3 O)", "Bader_charge_e": -0.4}], "moving_O's_metals": "Zn at 1.87 Å (4 O), In at 2.05 Å (5 O), Zn at 2.11 Å (4 O)", "atoms_within_3.5_Å_of_the_moving_O_xyz": "O 0.00 0.00 0.00; Zn -1.40 0.54 1.11; In -0.59 -1.64 -1.07; Zn 0.77 1.93 0.39; H 2.06 -0.92 0.31; O 0.15 1.56 2.16; Zn 1.21 -1.51 2.08; O -2.60 -1.35 -0.22; O 2.51 1.79 -0.47; O -2.53 1.86 -0.04; O 1.43 -2.34 -1.80; Zn 3.31 0.23 0.32; O -1.16 -1.15 -3.00", "imaginary_wavenumber_cm⁻¹": 137}, "end": {"hydrogen_is": "H on metal", "hydrogen": [{"nearest_O_Å": 2.464, "its_metals": "Zn at 1.63 Å (3 O), Zn at 1.68 Å (3 O)", "Bader_charge_e": -0.41}]}, "end_over_the_start_eV": {"r²SCAN": 0.02, "HSE06": -0.04, "DD-PBE0": -0.04, "HISS": -0.1, "HSE06, relaxed": -0.04}, "barrier_eV": {"r²SCAN": 1.1, "HSE06": 1.02, "DD-PBE0": 1.02, "HISS": 1.0, "HSE06, relaxed": 1.02}, "barrier's_range_across_methods": {"eV": 0.1, "percent_of_their_mean": 9}, "zero-point_change_eV": 0.01, "rates": {"100 °C": {"prefactor_THz": 3.9, "log10_of_the_rate_per_second": {"r²SCAN": -2.2, "HSE06": -1.2, "DD-PBE0": -1.2, "HISS": -0.9, "HSE06, relaxed": -1.1}, "range_in_decades": 1.3, "H's_rate_over_D's": 1.1}, "250 °C": {"prefactor_THz": 4.0, "log10_of_the_rate_per_second": {"r²SCAN": 2.0, "HSE06": 2.8, "DD-PBE0": 2.7, "HISS": 3.0, "HSE06, relaxed": 2.8}, "range_in_decades": 0.9, "H's_rate_over_D's": 1.1}, "400 °C": {"prefactor_THz": 4.0, "log10_of_the_rate_per_second": {"r²SCAN": 4.4, "HSE06": 4.9, "DD-PBE0": 4.9, "HISS": 5.1, "HSE06, relaxed": 5.0}, "range_in_decades": 0.7, "H's_rate_over_D's": 1.1}}}, {"hop": "H moves among the metals", "saddles_on_the_way": 1, "H_moves_Å": [3.12], "film's_change": {"furthest_move": "O by 2.06 Å", "move_over_0.5_Å": "5 O and 3 Zn", "bonds_broken": "1 In–O and 3 Zn–O", "bonds_made": "1 In–O and 2 Zn–O"}, "saddle": {"its_unstable_mode_moves_most": "O", "hydrogen": [{"nearest_O_Å": 2.353, "its_metals": "Zn at 1.69 Å (4 O), Zn at 1.74 Å (3 O)", "Bader_charge_e": -0.39}], "moving_O's_metals": "Zn at 1.89 Å (4 O), In at 2.03 Å (5 O), Zn at 2.14 Å (4 O)", "atoms_within_3.5_Å_of_the_moving_O_xyz": "O 0.00 0.00 0.00; Zn -1.43 0.67 1.04; In -0.66 -1.56 -1.12; Zn 0.71 2.01 0.21; H 1.76 0.28 1.56; Zn 1.20 -1.28 2.07; O -0.06 1.91 1.95; O -2.67 -1.28 -0.31; O 2.48 1.83 -0.55; O 1.46 -2.18 -1.80; Zn 3.13 0.36 0.57; O -2.55 1.95 -0.13; O -1.18 -1.07 -3.06", "imaginary_wavenumber_cm⁻¹": 144}, "end": {"hydrogen_is": "H on metal", "hydrogen": [{"nearest_O_Å": 2.524, "its_metals": "Zn at 1.68 Å (3 O), Zn at 1.81 Å (4 O)", "Bader_charge_e": -0.44}]}, "end_over_the_start_eV": {"r²SCAN": 0.29, "HSE06": 0.22, "DD-PBE0": 0.22, "HISS": 0.12, "HSE06, relaxed": 0.21}, "barrier_eV": {"r²SCAN": 1.29, "HSE06": 1.27, "DD-PBE0": 1.27, "HISS": 1.31, "HSE06, relaxed": 1.26}, "barrier's_range_across_methods": {"eV": 0.04, "percent_of_their_mean": 3}, "zero-point_change_eV": 0.01, "rates": {"100 °C": {"prefactor_THz": 3.9, "log10_of_the_rate_per_second": {"r²SCAN": -4.8, "HSE06": -4.5, "DD-PBE0": -4.6, "HISS": -5.1, "HSE06, relaxed": -4.5}, "range_in_decades": 0.6, "H's_rate_over_D's": 1.1}, "250 °C": {"prefactor_THz": 4.0, "log10_of_the_rate_per_second": {"r²SCAN": 0.2, "HSE06": 0.4, "DD-PBE0": 0.4, "HISS": 0.0, "HSE06, relaxed": 0.4}, "range_in_decades": 0.4, "H's_rate_over_D's": 1.1}, "400 °C": {"prefactor_THz": 4.0, "log10_of_the_rate_per_second": {"r²SCAN": 2.9, "HSE06": 3.1, "DD-PBE0": 3.1, "HISS": 2.8, "HSE06, relaxed": 3.2}, "range_in_decades": 0.3, "H's_rate_over_D's": 1.1}}}]}], "note_on_the_runs": "A run of rough relaxations has up to four, with the time of all and the steps of the longest.", "run_times": ["rough r²SCAN relaxations of a search, in our DFT code, 16 runs (154 atoms): 77 to 627 s each on 8 vCPUs (AMD EPYC).", "rough r²SCAN bands, with their saddles and descents, in our DFT code, 74 runs (154 atoms): 65 to 2,507 s each on 8 vCPUs (AMD EPYC, AMD EPYC 9755, Intel Xeon).", "a rough r²SCAN saddle and its descents, in our DFT code, 3 runs (154 atoms): 290 to 607 s each on 4 vCPUs (AMD EPYC, AMD EPYC 9755, Intel Xeon).", "r²SCAN saddle search and single point, in our DFT code, 6 runs (154 atoms): 179 to 399 s each on 8 vCPUs (AMD EPYC, AMD EPYC 9755).", "single points in HSE06, DD-PBE0, HISS, with the search for lower states, in our DFT code, 6 runs (154 atoms): 33 to 34 s each on one H200.", "HSE06 saddle search and single point, in our DFT code, 3 runs (154 atoms): 23 to 24 s each on one H200.", "r²SCAN relaxation and single point, in our DFT code, 5 runs (154 atoms): 138 to 281 s each on 8 vCPUs (AMD EPYC, AMD EPYC 9755).", "HSE06 relaxation and single point, in our DFT code, 3 runs (154 atoms): 17 to 18 s each on one H200.", "the whole cell's rough r²SCAN force constants, by finite differences, in our DFT code, 6 runs (154 atoms): 154 to 179 s each on one H100.", "the whole cell's rough r²SCAN force constants, by finite differences, in our DFT code, 4 runs (154 atoms): 141 to 162 s each on one H200.", "single points in HSE06, DD-PBE0, HISS, with the search for lower states, in our DFT code, 4 runs (154 atoms): 34 to 42 s each on one H100.", "HSE06 saddle search and single point, in our DFT code, 2 runs (154 atoms): 25 to 34 s each on one H100.", "HSE06 relaxation and single point, in our DFT code, 2 runs (154 atoms): 22 to 25 s each on one H100.", "single points in r²SCAN, HSE06, DD-PBE0, HISS, with the search for lower states, in our DFT code, 5 runs (154 atoms): 46 to 57 s each on one H100."]}